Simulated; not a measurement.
{"formula": "MnFeB2", "space_group": "Amm2", "property": "relaxed structure and formation energy", "method": {"name": "r²SCAN", "program": "dft", "known_error": "On magnetic metals in our tests, it missed measured formation enthalpies by 0.08 eV per atom and volumes by 2% on average. Its competing phases and elements may have used one too. Put on one zero, their energies agreed within 0.13 meV per atom in nine of ten, but about one magnetic run in fifty ended in another state."}, "notes": ["A learned potential took the relaxation's first steps, and DFT finished it. No distortion of lower symmetry was looked for, except any that an order of spins or orbitals brings, so the crystal may be unstable against one.", "The hull is built from a list of measured and predicted phases of these elements, in the same method. Most of those were relaxed by a learned potential and then loosely by DFT, which in a few left the potential's cell as it was.", "In our tests the cohesive energies of 22 transition metals missed by 0.4 eV per atom on average, and a compound carries its elements' errors in proportion.", "The states at the Fermi level are averaged over about 0.1 eV.", "A label such as B1 counts that element's sites, in the structure's order.", "r²SCAN puts the magnetic metals Cr, Fe and Co too low in energy beside many of their compounds, so one that has been made can seem unstable, most of all where that element is among its competing phases. In our tests, the formation energies of CoSb, Co₂P, Zr₂Co, HfCo₂, FeGe, FeSi and Cr₃Si lay about 0.1 to 0.2 eV per atom above measured ones, but those of Pt's alloys with Cr or Fe (CrPt₃, FePt, FePt₃ and Fe₃Pt) lay about as far below.", "r²SCAN can give a metal moments that are too large, or that the real one lacks, and can choose the wrong order."], "values": {"formation_energy_eV_per_atom": -0.387, "energy_above_hull_meV_per_atom": 0, "cohesive_energy_eV_per_atom": 5.46, "band_gap_eV": 0.0, "states_at_fermi_level_per_eV_per_atom": 0.35, "unenhanced_sommerfeld_coefficient_mJ_per_K2_per_mol_of_atoms": 0.84, "density_g_per_cm3": 6.62, "volume_Å3_per_atom": 8.3, "magnetic_order": "ferromagnetic", "kind_of_order_is_decided_in_this_method": true, "net_moment_μB_per_formula_unit": 4.42, "dimensions_of_bonding": 3, "is_polar": true, "nearest_neighbours_Å": {"B–B": 1.78, "Fe–B": 2.17, "Mn–B": 2.18}, "neighbours": {"Mn": "7 B (4 at 2.18, 1 at 2.19 and 2 at 2.21 Å), 6 Fe (4 at 2.61 and 2 at 2.69 Å) and 4 Mn (2 at 2.93 and 2 at 2.96 Å)", "Fe": "7 B (4 at 2.17 and 3 at 2.20 Å), 6 Mn (4 at 2.61 and 2 at 2.69 Å) and 4 Fe (2 at 2.93 and 2 at 2.96 Å)", "B1": "2 B at 1.78 Å (111° apart), 4 Fe at 2.17 Å and 3 Mn (1 at 2.19 and 2 at 2.21 Å)", "B2": "2 B at 1.78 Å (111° apart), 4 Mn at 2.18 Å and 3 Fe at 2.20 Å"}, "lowest_mixture_of_other_formulas": [{"formula": "MnFe3B4", "space_group": "Pmm2", "share_of_atoms": 0.5, "formation_energy_eV_per_atom": -0.325, "structure_is_by_analogy": true}, {"formula": "Mn3FeB4", "space_group": "Pm", "share_of_atoms": 0.5, "formation_energy_eV_per_atom": -0.425, "structure_is_from": "OQMD"}], "energy_above_that_mixture_meV_per_atom": -13}, "measured": ["Measured on MnFeB2 (alloy, Pnma): saturation moment per atom 0.6816 μB (magnetometry)."], "structure": {"cell": {"a": 2.928, "b": 2.962, "c": 7.656}, "sites": [["Mn", "2a", 0, 0, 0], ["Fe", "2b", 0.5, 0, 0.295], ["B", "2a", 0, 0, 0.7144], ["B", "2b", 0.5, 0, 0.5823]], "relaxed_in": "r²SCAN", "before_relaxation": {"source": "a calculated one, made by putting other elements into a structure from the Materials Project or the Crystallography Open Database and relaxing it with the learned potential PET-OMat", "space_group": "Amm2", "cell": {"a": 2.946, "b": 2.939, "c": 7.559}, "sites": [["Mn", "2a", 0, 0, 0], ["Fe", "2b", 0.5, 0, 0.2853], ["B", "2a", 0, 0, 0.7119], ["B", "2b", 0.5, 0, 0.5729]]}}, "notes_on_the_results": {"notes": ["The formation energy is relative to antiferromagnetic δ-Mn (lower in r²SCAN than its usual form), ferromagnetic bcc Fe and α-rhombohedral B.", "Another structure of this formula, one from OQMD in space group Pmn2_1, lies 22 meV per atom above the crystal.", "The relaxed crystal is itself among the listed phases, one from our own calculations."]}, "run_times": {"relaxation_and_ground_state": ["r²SCAN single point, 21 runs: from 5 s (4 atoms, 972 k-points, spin-polarised, light settings) to 30 s (8 atoms, 1,300 k-points, spin-polarised) on 4 vCPUs, summing to 3.9 min.", "r²SCAN single point, 2 runs (8 atoms, 486 k-points, spin-polarised, light settings): 6 s each on 16 vCPUs (AMD EPYC).", "r²SCAN relaxation, 2 runs (spin-polarised, 7 steps): 16 s (4 atoms, 1,200 k-points) and 44 s (8 atoms, 560 k-points) on 4 vCPUs.", "r²SCAN relaxation (4 atoms, 6,318 k-points, spin-polarised, 7 steps): 35 s on 16 vCPUs (Intel Xeon).", "r²SCAN relaxation, 2 runs (spin-polarised): 5 s (8 atoms, 560 k-points, 10 steps) and 5 s (16 atoms, 320 k-points, 6 steps) on one H100 GPU.", "r²SCAN single point with band energies (4 atoms, 6,318 k-points, bands at 1,002 k-points, spin-polarised): 56 s on 4 vCPUs (Intel Xeon 6975P-C).", "Together these used 36 vCPU-minutes and 10 s of an H100."]}}